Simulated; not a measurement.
{"series": "Core levels of the products of the adsorption of SiHCl3 on the bare (100) faces of group IV", "what_changes": "the crystal", "about": "These values are gathered from the members' own records, and the series may have further members that aren't given here. A pair of members is compared in the methods that have both. The methods disagree on it if two put it in opposite orders, each by more than any stated margin, and it's otherwise too close to tell if one is within that margin. Signs are counted likewise. A percentage is null where the mean size is within the margin. Agreement between methods doesn't show that they're right.", "quantities": [{"quantity": "Si 2p3/2 binding energy from the clean face's vacuum level, in eV", "methods_and_checks": ["Plane-wave PAW DFT in VASP 6.6.1, as the difference of total energies with and without a core hole, corrected on a surface for the hole's periodic images. Each functional takes the same structure, which r²SCAN+rVV10 in our DFT code relaxed, mostly from a learned potential's proposal. Each element's binding energies are tied to one measured line, so the functionals' agreement on their size shows little, and it's their changes between members that test them. The runs have a frozen core, and on our test molecules r²SCAN's 2p shifts of Al, Si, P and S were on average 6 to 7% larger than all-electron PySCF's, by up to 0.6 eV, and some metals' were off by as large a share or more. A small shift whose initial- and final-state parts nearly cancel can be off by a larger one. A member with unlike atoms of an element gives the sort that its note names. Unless the quantity names an element, that atom can be of another element from one member to the next, as the one that binds comes first. Outside metals each face has its own zero, its vacuum level, so a change of binding energy between faces includes that of their potentials, and spectra wouldn't show it as it stands. Members can differ in their site and coverage, and their own records have the known errors."], "members": [{"member": "bare Si(100), with buckled dimers (p(2×2))", "note": "2p3/2 of Si in Cl2HSi, bonded to H and 2 Cl, and to Si of the surface; its sort is unchecked against measurements", "r²SCAN": 106.77, "HSE06": 106.82, "PBEsol": 106.61}, {"member": "bare Si₀.₅Ge₀.₅(100), with buckled dimers (p(2×2))", "note": "2p3/2 of Si in Cl2HSi, bonded to H and 2 Cl, and to Ge of the surface; its sort is unchecked against measurements", "r²SCAN": 106.71, "HSE06": 106.74, "PBEsol": 106.55}, {"member": "bare Ge(100), with buckled dimers (p(2×2))", "note": "2p3/2 of Si in Cl2HSi, bonded to H and 2 Cl, and to Ge of the surface; its sort is unchecked against measurements", "r²SCAN": 106.49, "HSE06": 106.52, "PBEsol": 106.34}], "agreement": {"margin": 0.1, "all methods": {"on_each_member's_sign": {"agree": 3, "disagree": 0}, "on_each_pair's_order": {"agree": 2, "disagree": 0, "too_close_to_tell": 1}}, "HSE06 against r²SCAN": {"on_each_member's_sign": {"agree": 3, "disagree": 0}, "on_each_pair's_order": {"agree": 2, "disagree": 0, "too_close_to_tell": 1}, "mean_difference": 0.0367, "mean_absolute_difference_as_percent_of_the_mean_size": 0.0, "mean_absolute_difference_in_changes_between_members_as_percent_of_their_mean_size": 7.1}, "PBEsol against r²SCAN": {"on_each_member's_sign": {"agree": 3, "disagree": 0}, "on_each_pair's_order": {"agree": 2, "disagree": 0, "too_close_to_tell": 1}, "mean_difference": -0.157, "mean_absolute_difference_as_percent_of_the_mean_size": 0.1, "mean_absolute_difference_in_changes_between_members_as_percent_of_their_mean_size": 3.6}}}, {"quantity": "shift from free SiHCl3's Si bonded to H and 3 Cl, in eV", "methods_and_checks": ["Plane-wave PAW DFT in VASP 6.6.1, as the difference of total energies with and without a core hole, corrected on a surface for the hole's periodic images. Each functional takes the same structure, which r²SCAN+rVV10 in our DFT code relaxed, mostly from a learned potential's proposal. Each element's binding energies are tied to one measured line, so the functionals' agreement on their size shows little, and it's their changes between members that test them. The runs have a frozen core, and on our test molecules r²SCAN's 2p shifts of Al, Si, P and S were on average 6 to 7% larger than all-electron PySCF's, by up to 0.6 eV, and some metals' were off by as large a share or more. A small shift whose initial- and final-state parts nearly cancel can be off by a larger one. A member with unlike atoms of an element gives the sort that its note names. Unless the quantity names an element, that atom can be of another element from one member to the next, as the one that binds comes first. Outside metals each face has its own zero, its vacuum level, so a change of binding energy between faces includes that of their potentials, and spectra wouldn't show it as it stands. Members can differ in their site and coverage, and their own records have the known errors."], "members": [{"member": "bare Si(100), with buckled dimers (p(2×2))", "note": "2p3/2 of Si in Cl2HSi, bonded to H and 2 Cl, and to Si of the surface; counted from free SiHCl3's Si bonded to H and 3 Cl; its sort is unchecked against measurements", "r²SCAN": -2.78, "HSE06": -2.79, "PBEsol": -2.77}, {"member": "bare Si₀.₅Ge₀.₅(100), with buckled dimers (p(2×2))", "note": "2p3/2 of Si in Cl2HSi, bonded to H and 2 Cl, and to Ge of the surface; counted from free SiHCl3's Si bonded to H and 3 Cl; its sort is unchecked against measurements", "r²SCAN": -2.84, "HSE06": -2.87, "PBEsol": -2.84}, {"member": "bare Ge(100), with buckled dimers (p(2×2))", "note": "2p3/2 of Si in Cl2HSi, bonded to H and 2 Cl, and to Ge of the surface; counted from free SiHCl3's Si bonded to H and 3 Cl; its sort is unchecked against measurements", "r²SCAN": -3.06, "HSE06": -3.08, "PBEsol": -3.04}], "agreement": {"margin": 0.1, "all methods": {"on_each_member's_sign": {"agree": 3, "disagree": 0}, "on_each_pair's_order": {"agree": 2, "disagree": 0, "too_close_to_tell": 1}}, "HSE06 against r²SCAN": {"on_each_member's_sign": {"agree": 3, "disagree": 0}, "on_each_pair's_order": {"agree": 2, "disagree": 0, "too_close_to_tell": 1}, "mean_difference": -0.02, "mean_absolute_difference_as_percent_of_the_mean_size": 0.7, "mean_absolute_difference_in_changes_between_members_as_percent_of_their_mean_size": 7.1}, "PBEsol against r²SCAN": {"on_each_member's_sign": {"agree": 3, "disagree": 0}, "on_each_pair's_order": {"agree": 2, "disagree": 0, "too_close_to_tell": 1}, "mean_difference": 0.01, "mean_absolute_difference_as_percent_of_the_mean_size": 0.3, "mean_absolute_difference_in_changes_between_members_as_percent_of_their_mean_size": 7.1}}}, {"quantity": "Cl 2p3/2 binding energy from the clean face's vacuum level, in eV", "methods_and_checks": ["Plane-wave PAW DFT in VASP 6.6.1, as the difference of total energies with and without a core hole, corrected on a surface for the hole's periodic images. Each functional takes the same structure, which r²SCAN+rVV10 in our DFT code relaxed, mostly from a learned potential's proposal. Each element's binding energies are tied to one measured line, so the functionals' agreement on their size shows little, and it's their changes between members that test them. The runs have a frozen core, and on our test molecules r²SCAN's 2p shifts of Al, Si, P and S were on average 6 to 7% larger than all-electron PySCF's, by up to 0.6 eV, and some metals' were off by as large a share or more. A small shift whose initial- and final-state parts nearly cancel can be off by a larger one. A member with unlike atoms of an element gives the sort that its note names. Unless the quantity names an element, that atom can be of another element from one member to the next, as the one that binds comes first. Outside metals each face has its own zero, its vacuum level, so a change of binding energy between faces includes that of their potentials, and spectra wouldn't show it as it stands. Members can differ in their site and coverage, and their own records have the known errors."], "members": [{"member": "bare Si(100), with buckled dimers (p(2×2))", "note": "2p3/2 of Cl, bonded to Si of the surface; its sort is unchecked against measurements", "r²SCAN": 204.06, "HSE06": 204.0, "PBEsol": 203.99}, {"member": "bare Si₀.₅Ge₀.₅(100), with buckled dimers (p(2×2))", "note": "2p3/2 of Cl, bonded to Si of the surface; its sort is unchecked against measurements", "r²SCAN": 203.92, "HSE06": 203.85, "PBEsol": 203.85}, {"member": "bare Ge(100), with buckled dimers (p(2×2))", "note": "2p3/2 of Cl, bonded to Ge of the surface; its sort is unchecked against measurements", "r²SCAN": 203.14, "HSE06": 203.09, "PBEsol": 203.11}], "agreement": {"margin": 0.1, "all methods": {"on_each_member's_sign": {"agree": 3, "disagree": 0}, "on_each_pair's_order": {"agree": 3, "disagree": 0}}, "HSE06 against r²SCAN": {"on_each_member's_sign": {"agree": 3, "disagree": 0}, "on_each_pair's_order": {"agree": 3, "disagree": 0}, "mean_difference": -0.06, "mean_absolute_difference_as_percent_of_the_mean_size": 0.0, "mean_absolute_difference_in_changes_between_members_as_percent_of_their_mean_size": 2.2}, "PBEsol against r²SCAN": {"on_each_member's_sign": {"agree": 3, "disagree": 0}, "on_each_pair's_order": {"agree": 3, "disagree": 0}, "mean_difference": -0.0567, "mean_absolute_difference_as_percent_of_the_mean_size": 0.0, "mean_absolute_difference_in_changes_between_members_as_percent_of_their_mean_size": 4.3}}}, {"quantity": "shift from free SiHCl3's Cl bonded to Si, in eV", "methods_and_checks": ["Plane-wave PAW DFT in VASP 6.6.1, as the difference of total energies with and without a core hole, corrected on a surface for the hole's periodic images. Each functional takes the same structure, which r²SCAN+rVV10 in our DFT code relaxed, mostly from a learned potential's proposal. Each element's binding energies are tied to one measured line, so the functionals' agreement on their size shows little, and it's their changes between members that test them. The runs have a frozen core, and on our test molecules r²SCAN's 2p shifts of Al, Si, P and S were on average 6 to 7% larger than all-electron PySCF's, by up to 0.6 eV, and some metals' were off by as large a share or more. A small shift whose initial- and final-state parts nearly cancel can be off by a larger one. A member with unlike atoms of an element gives the sort that its note names. Unless the quantity names an element, that atom can be of another element from one member to the next, as the one that binds comes first. Outside metals each face has its own zero, its vacuum level, so a change of binding energy between faces includes that of their potentials, and spectra wouldn't show it as it stands. Members can differ in their site and coverage, and their own records have the known errors."], "members": [{"member": "bare Si(100), with buckled dimers (p(2×2))", "note": "2p3/2 of Cl, bonded to Si of the surface; counted from free SiHCl3's Cl bonded to Si; its sort is unchecked against measurements", "r²SCAN": -2.54, "HSE06": -2.6, "PBEsol": -2.6}, {"member": "bare Si₀.₅Ge₀.₅(100), with buckled dimers (p(2×2))", "note": "2p3/2 of Cl, bonded to Si of the surface; counted from free SiHCl3's Cl bonded to Si; its sort is unchecked against measurements", "r²SCAN": -2.68, "HSE06": -2.75, "PBEsol": -2.74}, {"member": "bare Ge(100), with buckled dimers (p(2×2))", "note": "2p3/2 of Cl, bonded to Ge of the surface; counted from free SiHCl3's Cl bonded to Si; its sort is unchecked against measurements", "r²SCAN": -3.47, "HSE06": -3.51, "PBEsol": -3.48}], "agreement": {"margin": 0.1, "all methods": {"on_each_member's_sign": {"agree": 3, "disagree": 0}, "on_each_pair's_order": {"agree": 3, "disagree": 0}}, "HSE06 against r²SCAN": {"on_each_member's_sign": {"agree": 3, "disagree": 0}, "on_each_pair's_order": {"agree": 3, "disagree": 0}, "mean_difference": -0.0567, "mean_absolute_difference_as_percent_of_the_mean_size": 2.0, "mean_absolute_difference_in_changes_between_members_as_percent_of_their_mean_size": 3.2}, "PBEsol against r²SCAN": {"on_each_member's_sign": {"agree": 3, "disagree": 0}, "on_each_pair's_order": {"agree": 3, "disagree": 0}, "mean_difference": -0.0433, "mean_absolute_difference_as_percent_of_the_mean_size": 1.5, "mean_absolute_difference_in_changes_between_members_as_percent_of_their_mean_size": 5.4}}}, {"quantity": "shift from the substrate's own line, of a surface atom that the species has changed, in eV", "methods_and_checks": ["Plane-wave PAW DFT in VASP 6.6.1, as the difference of total energies with and without a core hole, corrected on a surface for the hole's periodic images. Each functional takes the same structure, which r²SCAN+rVV10 in our DFT code relaxed, mostly from a learned potential's proposal. Each element's binding energies are tied to one measured line, so the functionals' agreement on their size shows little, and it's their changes between members that test them. The runs have a frozen core, and on our test molecules r²SCAN's 2p shifts of Al, Si, P and S were on average 6 to 7% larger than all-electron PySCF's, by up to 0.6 eV, and some metals' were off by as large a share or more. A small shift whose initial- and final-state parts nearly cancel can be off by a larger one. A member with unlike atoms of an element gives the sort that its note names. Unless the quantity names an element, that atom can be of another element from one member to the next, as the one that binds comes first. Outside metals each face has its own zero, its vacuum level, so a change of binding energy between faces includes that of their potentials, and spectra wouldn't show it as it stands. Members can differ in their site and coverage, and their own records have the known errors."], "members": [{"member": "bare Si(100), with buckled dimers (p(2×2))", "note": "2p3/2 of surface Si bonded to 3 Si, and to Cl of the species; its sort is unchecked against measurements", "r²SCAN": 0.87, "HSE06": 0.88, "PBEsol": 0.79}, {"member": "bare Si₀.₅Ge₀.₅(100), with buckled dimers (p(2×2))", "note": "3d5/2 of surface Ge bonded to 3 Si, and to Si of the species; its sort is unchecked against measurements", "r²SCAN": 0.19, "HSE06": 0.23, "PBEsol": 0.18}, {"member": "bare Ge(100), with buckled dimers (p(2×2))", "note": "3d5/2 of surface Ge bonded to 3 Ge, and to Cl of the species; its sort is unchecked against measurements", "r²SCAN": 0.49, "HSE06": 0.53, "PBEsol": 0.44}], "agreement": {"margin": 0.1, "all methods": {"on_each_member's_sign": {"agree": 3, "disagree": 0}, "on_each_pair's_order": {"agree": 3, "disagree": 0}}, "HSE06 against r²SCAN": {"on_each_member's_sign": {"agree": 3, "disagree": 0}, "on_each_pair's_order": {"agree": 3, "disagree": 0}, "mean_difference": 0.03, "mean_absolute_difference_as_percent_of_the_mean_size": 5.8, "mean_absolute_difference_in_changes_between_members_as_percent_of_their_mean_size": 4.4}, "PBEsol against r²SCAN": {"on_each_member's_sign": {"agree": 3, "disagree": 0}, "on_each_pair's_order": {"agree": 3, "disagree": 0}, "mean_difference": -0.0467, "mean_absolute_difference_as_percent_of_the_mean_size": 9.0, "mean_absolute_difference_in_changes_between_members_as_percent_of_their_mean_size": 10.3}}}]}